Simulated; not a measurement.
{"formula": "ErBe13", "space_group": "Fm-3c", "property": "Bader charges", "method": {"name": "r²SCAN, with Bader's analysis of the density", "program": "our DFT code", "known_error": "In our tests on ten compounds of lanthanides with 4f in the core, our DFT code's charge on the lanthanide was 0.03 to 0.08 e higher than VASP's, and no other element's differed by more."}, "notes": ["Sites are numbered by element in the order of the structure's list, and are given only where an element's atoms differ by 0.05 e or more.", "A Bader charge is not an oxidation state: in a salt it's usually smaller, and in an alloy it also counts how the atoms share the space.", "Our own script averages the atoms' charges, and gives any maximum of the density on a bond between two like atoms of a non-metal or metalloid to those atoms.", "Electrons between the atoms, as in an electride, count as an atom's unless the density has a maximum there.", "The remaining notes are on the crystal's structure and ground state.", "Er is calculated as trivalent, with its 4f electrons held in the core, so their moment and levels are left out. Its PAW file is pslibrary's, regenerated with an added f projector that was set by agreement with VASP."], "values": {"mean_charges_e": {"Er": 1.53, "Be": -0.12}, "charges_of_unlike_sites_e": {"Be1": -7.37, "Be2": 0.49}, "mean_basin_volumes_Å3": {"Er": 15.1, "Be": 8.9}}, "structure": {"cell": {"a": 10.147}, "sites": [["Er", "8a", 0.25, 0.25, 0.25], ["Be", "8b", 0, 0, 0], ["Be", "96i", 0, 0.1143, 0.1767]], "relaxed_in": "r²SCAN", "starting_structure": "a calculated one from the Materials Project"}, "ground_state": {"method": "r²SCAN", "program": "our DFT code", "energy_above_hull_meV_per_atom": 0, "magnetic_order_without_4f_moments": "none"}, "run_times": {"this_property": ["Our DFT code, r²SCAN single point with Bader charges (28 atoms, 7×7×7 k-mesh): 8.8 min on 4 vCPUs (AMD EPYC)."]}}